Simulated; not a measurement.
{"series": "Wet etching by water, with no further water molecules: Si(GeH₃)–GeH₃, with H or OH on the centre", "what_changes": "the number of OH groups on the centre", "about": "These values are gathered from the members' own records, and the series may have further members that aren't given here. A pair of members is compared in the methods that have both. The methods disagree on it if two put it in opposite orders, each by more than any stated margin, and it's otherwise too close to tell if one is within that margin. Signs are counted likewise. A percentage is null where the mean size is within the margin. Agreement between methods doesn't show that they're right.", "quantities": [{"quantity": "the free-energy barrier at 25 °C, in kJ/mol, as the largest rise from the separate reactants, their complex or an intermediate", "methods_and_checks": ["Each cluster is a free molecule, whose name gives the bond that breaks after a dash, or as atoms 1 and 2 of its SMILES, and one step's rate isn't a film's etch rate. The functionals' values are def2-TZVPD single points by PySCF 2.15.1, in SMD water unless another continuum is named, on B3LYP-D4's structures, which a learned potential proposed, and with B3LYP-D4's vibrations. Any CCSD(T) is Psi4 1.11's DLPNO, with MP2's correction to the basis limit and ωB97M-V's solvation. The separate reactants are the cluster alone, and the etchant with its waters, each at 1 mol/L but for water, which is pure. Every method's barrier is along the path whose top is the lowest found by ωB97M-V, though it may start from a minimum beside that path, and every method's highest free energy is on that same path, which needn't be the lowest by the other methods. These calculations missed their check against measurements. ωB97M-V's barriers are 13 kJ/mol (17%) off on average for molecules in water, and order 49 of 53 clearly different pairs rightly, but its differences are about as far off as the measured ones are large. Against films' etch rates it's 27 kJ/mol (30%) off for Si, Ge and their compounds, and 44 (54%) too low for metals' oxides. It orders only 24 of 35 clear pairs of films rightly, and wrongly makes nitride faster than silica in dilute HF, and Ge slower than Si in H₂O₂."], "members": [{"member": "SiH₂(GeH₃)–GeH₃", "note": "Direct.", "ωB97M-V": 161.1, "PBE0-D3(BJ)": 163.7, "r²SCAN-D4": 160.3, "LC-ωPBE-D3(BJ)": 180.4, "CCSD(T)": 171.9, "ωB97M-V in C-PCM": 163.3}, {"member": "Si(GeH₃)(OH)₂–GeH₃", "note": "Direct.", "ωB97M-V": 123.0, "PBE0-D3(BJ)": 128.1, "r²SCAN-D4": 123.1, "LC-ωPBE-D3(BJ)": 143.0, "CCSD(T)": 134.0, "ωB97M-V in C-PCM": 127.3}], "agreement": {"margin": 4.0, "all methods": {"on_each_member's_sign": {"agree": 2, "disagree": 0}, "on_each_pair's_order": {"agree": 1, "disagree": 0}}, "PBE0-D3(BJ) against ωB97M-V": {"on_each_member's_sign": {"agree": 2, "disagree": 0}, "on_each_pair's_order": {"agree": 1, "disagree": 0}, "mean_difference": 3.85, "mean_absolute_difference_as_percent_of_the_mean_size": 2.7, "mean_absolute_difference_in_changes_between_members_as_percent_of_their_mean_size": 6.6}, "r²SCAN-D4 against ωB97M-V": {"on_each_member's_sign": {"agree": 2, "disagree": 0}, "on_each_pair's_order": {"agree": 1, "disagree": 0}, "mean_difference": -0.35, "mean_absolute_difference_as_percent_of_the_mean_size": 0.3, "mean_absolute_difference_in_changes_between_members_as_percent_of_their_mean_size": 2.4}, "LC-ωPBE-D3(BJ) against ωB97M-V": {"on_each_member's_sign": {"agree": 2, "disagree": 0}, "on_each_pair's_order": {"agree": 1, "disagree": 0}, "mean_difference": 19.7, "mean_absolute_difference_as_percent_of_the_mean_size": 13.8, "mean_absolute_difference_in_changes_between_members_as_percent_of_their_mean_size": 1.8}, "CCSD(T) against ωB97M-V": {"on_each_member's_sign": {"agree": 2, "disagree": 0}, "on_each_pair's_order": {"agree": 1, "disagree": 0}, "mean_difference": 10.9, "mean_absolute_difference_as_percent_of_the_mean_size": 7.7, "mean_absolute_difference_in_changes_between_members_as_percent_of_their_mean_size": 0.5}, "ωB97M-V in C-PCM against ωB97M-V": {"on_each_member's_sign": {"agree": 2, "disagree": 0}, "on_each_pair's_order": {"agree": 1, "disagree": 0}, "mean_difference": 3.25, "mean_absolute_difference_as_percent_of_the_mean_size": 2.3, "mean_absolute_difference_in_changes_between_members_as_percent_of_their_mean_size": 5.5}}}, {"quantity": "the path's highest free energy above the separate reactants at 25 °C, in kJ/mol", "methods_and_checks": ["Each cluster is a free molecule, whose name gives the bond that breaks after a dash, or as atoms 1 and 2 of its SMILES, and one step's rate isn't a film's etch rate. The functionals' values are def2-TZVPD single points by PySCF 2.15.1, in SMD water unless another continuum is named, on B3LYP-D4's structures, which a learned potential proposed, and with B3LYP-D4's vibrations. Any CCSD(T) is Psi4 1.11's DLPNO, with MP2's correction to the basis limit and ωB97M-V's solvation. The separate reactants are the cluster alone, and the etchant with its waters, each at 1 mol/L but for water, which is pure. Every method's barrier is along the path whose top is the lowest found by ωB97M-V, though it may start from a minimum beside that path, and every method's highest free energy is on that same path, which needn't be the lowest by the other methods. These calculations missed their check against measurements. ωB97M-V's barriers are 13 kJ/mol (17%) off on average for molecules in water, and order 49 of 53 clearly different pairs rightly, but its differences are about as far off as the measured ones are large. Against films' etch rates it's 27 kJ/mol (30%) off for Si, Ge and their compounds, and 44 (54%) too low for metals' oxides. It orders only 24 of 35 clear pairs of films rightly, and wrongly makes nitride faster than silica in dilute HF, and Ge slower than Si in H₂O₂."], "members": [{"member": "SiH₂(GeH₃)–GeH₃", "ωB97M-V": 161.1, "PBE0-D3(BJ)": 163.7, "r²SCAN-D4": 160.3, "LC-ωPBE-D3(BJ)": 180.4, "CCSD(T)": 171.9, "ωB97M-V in C-PCM": 163.3}, {"member": "Si(GeH₃)(OH)₂–GeH₃", "ωB97M-V": 123.0, "PBE0-D3(BJ)": 128.1, "r²SCAN-D4": 123.1, "LC-ωPBE-D3(BJ)": 143.0, "CCSD(T)": 134.0, "ωB97M-V in C-PCM": 127.3}], "agreement": {"margin": 4.0, "all methods": {"on_each_member's_sign": {"agree": 2, "disagree": 0}, "on_each_pair's_order": {"agree": 1, "disagree": 0}}, "PBE0-D3(BJ) against ωB97M-V": {"on_each_member's_sign": {"agree": 2, "disagree": 0}, "on_each_pair's_order": {"agree": 1, "disagree": 0}, "mean_difference": 3.85, "mean_absolute_difference_as_percent_of_the_mean_size": 2.7, "mean_absolute_difference_in_changes_between_members_as_percent_of_their_mean_size": 6.6}, "r²SCAN-D4 against ωB97M-V": {"on_each_member's_sign": {"agree": 2, "disagree": 0}, "on_each_pair's_order": {"agree": 1, "disagree": 0}, "mean_difference": -0.35, "mean_absolute_difference_as_percent_of_the_mean_size": 0.3, "mean_absolute_difference_in_changes_between_members_as_percent_of_their_mean_size": 2.4}, "LC-ωPBE-D3(BJ) against ωB97M-V": {"on_each_member's_sign": {"agree": 2, "disagree": 0}, "on_each_pair's_order": {"agree": 1, "disagree": 0}, "mean_difference": 19.7, "mean_absolute_difference_as_percent_of_the_mean_size": 13.8, "mean_absolute_difference_in_changes_between_members_as_percent_of_their_mean_size": 1.8}, "CCSD(T) against ωB97M-V": {"on_each_member's_sign": {"agree": 2, "disagree": 0}, "on_each_pair's_order": {"agree": 1, "disagree": 0}, "mean_difference": 10.9, "mean_absolute_difference_as_percent_of_the_mean_size": 7.7, "mean_absolute_difference_in_changes_between_members_as_percent_of_their_mean_size": 0.5}, "ωB97M-V in C-PCM against ωB97M-V": {"on_each_member's_sign": {"agree": 2, "disagree": 0}, "on_each_pair's_order": {"agree": 1, "disagree": 0}, "mean_difference": 3.25, "mean_absolute_difference_as_percent_of_the_mean_size": 2.3, "mean_absolute_difference_in_changes_between_members_as_percent_of_their_mean_size": 5.5}}}, {"quantity": "the free energy of the whole reaction with the neutral reagent, between separate molecules with no explicit water at 25 °C, in kJ/mol", "methods_and_checks": ["Each cluster is a free molecule, whose name gives the bond that breaks after a dash, or as atoms 1 and 2 of its SMILES, and one step's rate isn't a film's etch rate. The functionals' values are def2-TZVPD single points by PySCF 2.15.1, in SMD water unless another continuum is named, on B3LYP-D4's structures, which a learned potential proposed, and with B3LYP-D4's vibrations. Any CCSD(T) is Psi4 1.11's DLPNO, with MP2's correction to the basis limit and ωB97M-V's solvation. The separate reactants are the cluster alone, and the etchant with its waters, each at 1 mol/L but for water, which is pure.", "Against eight measured equilibria, ωB97M-V's net reactions are 28 kJ/mol (109%) too favourable for the four in which HF replaces a borate's OH, and 6 (47%) off on average for the rest."], "members": [{"member": "SiH₂(GeH₃)–GeH₃", "ωB97M-V": -59.7, "PBE0-D3(BJ)": -43.1, "r²SCAN-D4": -55.2, "LC-ωPBE-D3(BJ)": -50.8, "CCSD(T)": -54.7, "ωB97M-V in C-PCM": -63.8}, {"member": "Si(GeH₃)(OH)₂–GeH₃", "ωB97M-V": -110.1, "PBE0-D3(BJ)": -94.5, "r²SCAN-D4": -108.8, "LC-ωPBE-D3(BJ)": -100.9, "CCSD(T)": -106.2, "ωB97M-V in C-PCM": -114.1}], "agreement": {"margin": 4.0, "all methods": {"on_each_member's_sign": {"agree": 2, "disagree": 0}, "on_each_pair's_order": {"agree": 1, "disagree": 0}}, "PBE0-D3(BJ) against ωB97M-V": {"on_each_member's_sign": {"agree": 2, "disagree": 0}, "on_each_pair's_order": {"agree": 1, "disagree": 0}, "mean_difference": 16.1, "mean_absolute_difference_as_percent_of_the_mean_size": 19.0, "mean_absolute_difference_in_changes_between_members_as_percent_of_their_mean_size": 2.0}, "r²SCAN-D4 against ωB97M-V": {"on_each_member's_sign": {"agree": 2, "disagree": 0}, "on_each_pair's_order": {"agree": 1, "disagree": 0}, "mean_difference": 2.9, "mean_absolute_difference_as_percent_of_the_mean_size": 3.4, "mean_absolute_difference_in_changes_between_members_as_percent_of_their_mean_size": 6.3}, "LC-ωPBE-D3(BJ) against ωB97M-V": {"on_each_member's_sign": {"agree": 2, "disagree": 0}, "on_each_pair's_order": {"agree": 1, "disagree": 0}, "mean_difference": 9.05, "mean_absolute_difference_as_percent_of_the_mean_size": 10.7, "mean_absolute_difference_in_changes_between_members_as_percent_of_their_mean_size": 0.6}, "CCSD(T) against ωB97M-V": {"on_each_member's_sign": {"agree": 2, "disagree": 0}, "on_each_pair's_order": {"agree": 1, "disagree": 0}, "mean_difference": 4.45, "mean_absolute_difference_as_percent_of_the_mean_size": 5.2, "mean_absolute_difference_in_changes_between_members_as_percent_of_their_mean_size": 2.2}, "ωB97M-V in C-PCM against ωB97M-V": {"on_each_member's_sign": {"agree": 2, "disagree": 0}, "on_each_pair's_order": {"agree": 1, "disagree": 0}, "mean_difference": -4.05, "mean_absolute_difference_as_percent_of_the_mean_size": 4.8, "mean_absolute_difference_in_changes_between_members_as_percent_of_their_mean_size": 0.2}}}]}